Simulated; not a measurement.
{"formula": "AgMgF3", "space_group": "Pnma", "property": "large polarons", "method": {"name": "r²SCAN, by Fröhlich's model and Feynman's solution of it, from the band masses, the Born charges and the vibrations at Γ", "program": "dft", "known_error": "In our tests on six simple semiconductors and halides, the electrons' coupling lay within 20% of the value that follows from measurements in five (listed by Devreese, arXiv:cond-mat/0004497) and was half of it in CuCl (whose measured phonon we took from memory), and holes, edges of d or f bands and compounds of Pb, Bi or Po weren't tested."}, "notes": ["Masses are in electron masses, at the polar phonons' energy from each band edge, and α is the Fröhlich coupling. The model leaves out short-range forces, which can trap a carrier whatever its α.", "The remaining notes are on the crystal's structure and ground state.", "r²SCAN puts Cu's and Ag's filled d levels too high, so such a compound's gap is typically 1 to 2 eV too narrow, and can close."], "caution": "Some of these results are doubtful; see the notes after them.", "values": {"electron_frohlich_coupling": 3.39, "electron_polaron_binding_meV": 158, "electron_polaron_mass_m_e": 1.0, "hole_frohlich_coupling": null, "hole_polaron_binding_meV": null, "hole_polaron_mass_m_e": null, "mean_longitudinal_polar_phonon_meV": 44}, "structure": {"cell": {"a": 5.539, "b": 7.773, "c": 5.53}, "sites": [["Ag", "4c", 0.015, 0.25, 0.5044], ["Mg", "4a", 0, 0, 0], ["F", "4c", 0.4925, 0.25, 0.4299], ["F", "8d", 0.2307, 0.5364, 0.2694]], "relaxed_in": "r²SCAN", "starting_structure": "a calculated one from the Alexandria database"}, "ground_state": {"method": "r²SCAN", "program": "dft", "energy_above_hull_meV_per_atom": 0, "magnetic_order": "none"}, "notes_on_the_results": {"notes": ["ε∞ is 2.58 and ε₀ is 8.44, and 1/ε∞ − 1/ε₀, as a mean over directions, is 0.268. The longitudinal polar modes that screen most lie between 18 and 70 meV. One mean stands for them only roughly.", "Electrons, at Γ: the conductivity mass is 0.49, and α uses ⟨√m⟩² = 0.49. Summed over the polar modes, α is 3.39, and with a mean phonon of 44 meV the length √(ħ/2mω) is 13.3 Å. The polaron is bound by 158 meV, and its mass is 1.0.", "Holes, at Γ: the conductivity mass is 2.4, and α uses ⟨√m⟩² = 7.9. Summed over the polar modes, α is 13.64, and with a mean phonon of 45 meV the length √(ħ/2mω) is 3.3 Å. The polaron is bound by 1010 meV, and its mass is 1400. By direction and band, the masses run from about 3.3 to 18 or more, so one mass stands for them only roughly. The polaron's binding and mass are unsure, since so strongly coupled a carrier may well trap itself and hop, which a large polaron's model doesn't describe. At 0.79 Å⁻¹ from this edge the band is still within 0.03 eV of it, where even the heaviest fitted mass would put it 0.13 eV away. So the band is flatter along that way than the model takes it to be, or has another valley there, and these carriers' values are rough. None of these numbers for the holes counts as a value, since in some directions their band turns back short of the energy at which its mass is fitted, which can make the conductivity mass several times too light.", "The lowest vibration at Γ, at 24 cm⁻¹, is too near zero to tell whether the crystal would distort."]}, "run_times": {"this_property": ["r²SCAN DFPT Γ-point phonons, permittivity and Born charges with their ground state (20 atoms, 72 k-points, further k-points of its own for the field's response): 93 s on 16 vCPUs (Intel Xeon).", "r²SCAN single point with band energies (20 atoms, 36 k-points, bands at 56 k-points): 9 s on 16 vCPUs (Intel Xeon).", "r²SCAN single point with band energies, 2 runs (20 atoms, 36 k-points, bands at 10 k-points): 12 to 15 s each on 4 vCPUs (Intel Xeon).", "Together these used 29 vCPU-minutes."]}}